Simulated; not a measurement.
{"formula": "LiCuThSe3", "space_group": "Cmcm", "property": "spin–orbit splittings at the band edges", "method": {"name": "r²SCAN with spin–orbit coupling", "program": "dft", "known_error": "In our tests on 11 semiconductors with no atom heavier than tellurium, r²SCAN's split-off energies were typically 5% under the measured ones (in Carrier and Wei, arXiv:cond-mat/0403409), while its gaps are usually too narrow, and its spin splittings have had only one test against measurement (Sakano et al., arXiv:1205.3005)."}, "notes": ["The bands, and so the gap, were made self-consistent with spin–orbit coupling, with no atom moved.", "The crystal has an inversion, which with time reversal keeps every level twofold, so no band's spins are split.", "Coordinates of k are in the reciprocal axes of the conventional cell.", "The remaining notes are on the crystal's structure and ground state.", "r²SCAN puts Cu's and Ag's filled d levels too high, so such a compound's gap is typically 0.6 to 1.1 eV too narrow, and can close."], "values": {"r²SCAN_gap_without_the_coupling_eV": 1.68, "r²SCAN_gap_with_the_coupling_eV": 1.67, "valence_top_at": "zone-boundary point k = (0, 1, 0)", "conduction_bottom_at": "zone-boundary point k = (0, 1, 0)", "valence_spin_splitting_meV": 0, "valence_spin_splitting_coefficient_α_eV_Å": 0, "conduction_spin_splitting_meV": 0, "conduction_spin_splitting_coefficient_α_eV_Å": 0}, "structure": {"cell": {"a": 4.078, "b": 13.017, "c": 10.896}, "sites": [["Li", "4c", 0, 0.2292, 0.25], ["Cu", "4c", 0, 0.5214, 0.25], ["Th", "4a", 0, 0, 0], ["Se", "4c", 0, 0.9107, 0.25], ["Se", "8f", 0, 0.3571, 0.5811]], "relaxed_in": "r²SCAN", "starting_structure": "a calculated one from the Open Quantum Materials Database"}, "ground_state": {"method": "r²SCAN", "program": "dft", "energy_above_hull_meV_per_atom": 38, "magnetic_order": "none"}, "notes_on_the_results": {"notes": ["Without the coupling, neither edge is a threefold level that lies clear of the other bands, so no split-off energy is given.", "The remaining notes are on the crystal's structure and ground state.", "Another structure of this formula, one from our own calculations in space group Cmcm too but with its atoms arranged differently, lies 35 meV per atom below the crystal."]}, "run_times": {"this_property": ["r²SCAN+SOC single point with band energies (12 atoms, 48 k-points, with a search for the band edges over many further k-points): 29 s on 16 vCPUs (Intel Xeon)."]}}